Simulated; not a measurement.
{"formula": "LuH2", "space_group": "Fm-3m", "property": "sound speeds, the Debye temperature, and rough estimates of the thermal conductivity", "method": {"name": "Christoffel's equation for sound, starting from the crystal as relaxed in OFR2", "program": "VASP 6.6.1", "run_in": "OFR2", "by_quantity": ["Debye temperature, longitudinal speed of sound, transverse speed of sound: OFR2, from the elastic constants"], "in_general": "The elastic constants, from strained cells in the ground state's own method, give the speeds and the Debye temperature. Cahill's model gives the conductivity of a glass, and Slack's formula a rough one for the crystal, with no scattering calculated and the anharmonicity guessed from Poisson's ratio. In our test on 51 measured crystals, with r²SCAN's elastic constants, Slack's was typically off by a factor of 2.6, either way. The ground state's own program gives the stresses. Our own scripts fit the elastic constants to them, and apply the published formulas."}, "structure": {"cell": {"a": 4.963}, "sites": [["Lu", "4a", 0, 0, 0], ["H", "8c", 0.25, 0.25, 0.25]], "relaxed_in": "OFR2", "starting_structure": "a measured one from the Crystallography Open Database"}, "values": {"longitudinal_sound_speed_of_a_polycrystal_in_km/s": 4.4, "shear_sound_speed_of_a_polycrystal_in_km/s": 2.62, "Debye_mean_of_the_sound_speeds_in_km/s": 2.87, "highest_sound_speed_in_any_direction_in_km/s": 4.7, "lowest_sound_speed_in_any_direction_in_km/s": 2.16, "acoustic_impedance_of_a_polycrystal_in_MRayl": 42.3, "Debye_temperature_from_the_elastic_constants_in_K": 394, "least_lattice_thermal_conductivity_at_300_K_by_Cahill's_model_in_W/(m_K)": 1.03, "lattice_thermal_conductivity_at_300_K_by_Slack's_formula_in_W/(m_K)": null}, "notes_on_the_results": {"notes": ["Sound, from the elastic constants by VASP's OFR2: in a polycrystal 4.40 km/s lengthwise and 2.62 in shear, from a bulk modulus of 98.4 GPa, a shear modulus of 65.8 GPa and a density of 9.62 g/cm³. Its acoustic impedance is 42.3 MRayl.", "The three waves' speeds in km/s are 4.05, 2.98 and 2.98 along a. Over all directions they range from 2.16 to 4.70.", "Debye temperature: 394 K, from a mean speed of 2.87 km/s, which is over the single crystal's directions and weights the slowest waves most.", "Cahill's model gives 1.03 W/(m K) at 300 K for the conductivity that its lattice would have as a glass, which is roughly the least that it could have.", "In OFR2 it is a metal, whose electrons carry and scatter heat, so Slack's estimate is left out."]}, "run_times": {"this_calculation": ["The learned potential PET-OMat, finite-difference Hessian to precondition DFT's relaxation, 2 runs (3 atoms): 9 s each on 4 vCPUs (AMD EPYC).", "VASP, OFR2 relaxation in a fixed cell for the elastic constants, 2 runs (3 atoms, 21×21×21 k-mesh, 2 steps): 7.6 to 8.5 min each on 16 vCPUs (AMD EPYC).", "Together these used 4.3 vCPU-hours."]}}